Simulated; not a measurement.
{"fragment": "cyclo[C(CH2CH3)CH2CH2CH2CH]", "formula": "C7H12", "face": "Ir(100)", "about": "Part of a network of reactions for the thermal atomic layer deposition of Ir on itself. The slab was cut from the crystal at rev-vdW-DF2's lattice (a = 3.859 Å), and is 7.7 Å thick, with its lowest 60% of atoms held. In rev-vdW-DF2 its surface energy is 22% above that of the lowest face that was tried, (111). In rev-vdW-DF2's tests of this slab with Cl, CO and an adatom, a finer k-mesh than the energies' moved an energy of adsorption by up to 0.009 eV (0.5%), a wider cell (where the site was the same) by 0.02 eV (0.9%), and more held layers by 0.06 eV (3.3%), where the percentages are of those energies' mean size. This face is as it was cut. A real clean Ir(100) takes on a denser, nearly hexagonal top layer, which many adsorbates undo, and which wasn't calculated.", "method": "Plane-wave PAW DFT. rev-vdW-DF2 made the structures and vibrations, from starts that learned potentials proposed, and r²SCAN+rVV10, optB88-vdW and RPBE are single points on those structures. optB88-vdW is close kin to rev-vdW-DF2, so their agreement shows little, and RPBE has no dispersion, so it binds large fragments too weakly. A star marks what is adsorbed. Each fragment is alone in its cell on a clean face, where a film that grows is crowded and rough. Energies are electronic, with no zero-point energy unless they say so. The slab is Ir80, with its lowest 48 atoms held, in a cell of 1.19 nm² by 25 Å, with a dipole correction. Its k-mesh is 2×2 shifted for structures and 3×3 shifted for energies, which are extrapolated from a Gaussian smearing of 0.2 eV. Each energy had a search for lower electronic states. rev-vdW-DF2's also tested for a magnet, and the other methods have spin only where it found one. Free molecules and solids were relaxed in rev-vdW-DF2 too, in cells and meshes of their own, and each method has one cutoff for them and the slab. Atoms count as bonded within 1.22 times the sum of their covalent radii plus 0.1 Å, and hollows of different stacking aren't told apart. Wavenumbers are with the slab held still, so by the reduced mass the stretch of a bond to one of its atoms is too low, by up to about half where that atom is much the lighter.", "search": "The learned potential PET-MAD relaxed 112 starts, which were made by docking it at random sites. It then tried 96 changes to the lowest. Another learned potential relaxed 144 more starts. DFT relaxed 5 of the proposed structures.", "known_errors": ["Against 9 binding energies of H, O and small molecules on Ru, Rh and Ir, derived from measurements, the mean absolute error was 0.33 eV (29% of the mean size) in rev-vdW-DF2, 0.49 (43%) in r²SCAN+rVV10, 0.33 (29%) in optB88-vdW and 0.29 (25%) in RPBE. In rev-vdW-DF2, all of them were too strong. RPBE's error is mostly that of NH₃ and two alkanes, which it binds too weakly or not at all. In rev-vdW-DF2, 7 differences between them of over 0.2 eV (0.61 on average) were 25% off, and 100% had the right sign. So rev-vdW-DF2 missed our pass mark (0.2 eV and 25%, with differences under 50% off and 85% right in sign). Trends between faces are barely tested. No measured case had a halogen, a precursor or a large ligand, or was on Mo or a compound.", "A random 75 early fragments were searched again, about three times as hard and from another seed. In rev-vdW-DF2 that found a state over 0.1 eV lower (3% of a mean formation energy) in 6 of them, by at most 0.8 eV. The larger ones among them had had about 50 to 65 starts on PET-MAD, where later ones have 112."], "first_starts_that_became_something_else_on_PET-MAD": {"cyclo[C(CH2CH3)CCH2CH2CH2]* + H*": 14}, "adsorption_energy_eV": {"reaction": "cyclo[C(CH2CH3)CH2CH2CH2CH](g) → cyclo[C(CH2CH3)CH2CH2CH2CH]*", "rev-vdW-DF2": -1.82, "r²SCAN+rVV10": -2.16, "optB88-vdW": -1.79, "RPBE": -0.14, "range": "2.02 eV, 137% of their mean size (0.37 eV without RPBE)", "signs": "agree"}, "formation_energy_eV": {"reaction": "7 CH4(g) → cyclo[C(CH2CH3)CH2CH2CH2CH]* + 8 H2(g)", "rev-vdW-DF2": 4.06, "r²SCAN+rVV10": 4.5, "optB88-vdW": 4.09, "RPBE": 6.65, "range": "2.59 eV, 54% of their mean size (0.44 eV without RPBE)", "signs": "agree"}, "desorption": {"about": "Whole, by detailed balance with an ideal gas, assuming that every collision sticks with no barrier, on 15 sites a nm². It may react sooner. The adsorbate's atoms vibrate harmonically on a rigid slab, with imaginary modes and those under 50 cm⁻¹ raised to that, which understates the entropy of what is loosely bound.", "°C": [200, 300, 400], "rev-vdW-DF2_zero_point_change_on_adsorbing_eV": -0.09, "free_energy_of_adsorption_at_10_Pa_eV": {"rev-vdW-DF2": [-0.5, -0.21, 0.08], "r²SCAN+rVV10": [-0.84, -0.55, -0.26], "optB88-vdW": [-0.47, -0.18, 0.11]}, "log10_rate_constant_per_s": {"rev-vdW-DF2": [-1.4, 2.0, 4.4], "r²SCAN+rVV10": [-5.0, -0.9, 1.9], "optB88-vdW": [-1.1, 2.3, 4.7], "range": [3.9, 3.2, 2.8]}, "unbound_at_this_structure_or_too_weakly_bound_for_a_rate_in": ["RPBE"]}, "in_rev-vdW-DF2": {"bonded": "C to 1 Ir (×2)", "bonds_to_the_slab_Å": {"C8–Ir(s)": [2.16], "C9–Ir(s)": [2.14]}, "own_bonds_Å": {"C1–C5": 1.53, "C5–C8": 1.53, "C8–C9": 1.52, "C9–C11": 1.53, "C11–H12": 1.15, "C11–C14": 1.53, "C8–C17": 1.54, "C14–C17": 1.53}, "bader_charge_e": -0.01, "bader_charges_e": {"C1": 0.02, "C5": 0.04, "C8": -0.09, "C9": -0.11, "C11": 0.02, "C14": 0.04, "C17": 0.01}, "work_function_eV": {"clean": 5.81, "with_it": 4.77}, "d_band_centre_of_the_bonded_atoms_when_clean_eV": -2.02, "largest_move_of_a_slab_atom_Å": 0.06, "wavenumbers_cm-1": "49 68 92 139 160 185 195 236 256 283 353 447 511 581 701 728 767 809 820 885 903 916 932 979 984 1008 1014 1051 1113 1133 1162 1173 1207 1214 1246 1259 1272 1284 1336 1346 1354 1378 1422 1444 1447 2334 2434 2690 2940 2943 2944 2954 2988 2994 2998 3009 3014", "poses_and_their_eV_above_it_on_the_structures_mesh": [["C to 1 Ir (×2)", 0.0], ["H to 1 Ir; C to 1 Ir (×2)", 0.05], ["C to 1 Ir (×2)", 0.05], ["C to 1 Ir; C to 2 Ir", 0.14]], "structure_Å": "C1 0.00 0.00 4.29; H2 1.09 0.03 4.44; H3 -0.41 0.95 4.66; H4 -0.42 -0.81 4.91; C5 -0.37 -0.18 2.81; H6 -1.46 -0.19 2.70; H7 -0.01 0.72 2.26; C8 0.22 -1.43 2.15; C9 1.74 -1.49 2.09; H10 2.22 -0.60 2.53; C11 2.18 -2.79 2.78; H12 2.34 -3.64 2.02; H13 3.15 -2.70 3.29; C14 0.99 -3.20 3.65; H15 0.97 -4.27 3.88; H16 1.02 -2.64 4.60; C17 -0.22 -2.75 2.82; H18 -1.17 -2.66 3.36; H19 -0.42 -3.57 2.05; Ir(s) -0.33 -1.37 0.06; Ir(s) 2.36 -1.36 0.05"}, "run_times": ["a search for a fragment's poses with the learned potential PET-MAD (99 atoms): 939 s on 16 vCPUs (Intel Xeon).", "relaxations with a learned potential, and not DFT (99 atoms): 33 s on one shared H100.", "rev-vdW-DF2 relaxation of a slab, 6 runs (80 to 99 atoms): 58 to 1,113 s each on 16 vCPUs (AMD EPYC, Intel Xeon).", "rev-vdW-DF2 single point on a slab, with a search for lower electronic states, 3 runs (80 to 99 atoms): 29 to 641 s each on 16 vCPUs (AMD EPYC, Intel Xeon).", "r²SCAN+rVV10 single point on a slab, with a search for lower electronic states, 2 runs (80 to 99 atoms): 193 to 211 s each on 16 vCPUs (AMD EPYC).", "optB88-vdW single point on a slab, with a search for lower electronic states, 2 runs (80 to 99 atoms): 49 to 76 s each on 16 vCPUs (AMD EPYC).", "RPBE single point on a slab, with a search for lower electronic states, 2 runs (80 to 99 atoms): 56 to 71 s each on 16 vCPUs (AMD EPYC).", "rev-vdW-DF2 force constants of an adsorbate by finite differences in the DFT code, 4 runs (99 atoms): 489 to 1,114 s each on 16 vCPUs (AMD EPYC)."]}